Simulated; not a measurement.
{"formula": "NiB4", "space_group": "Cm", "property": "plasma frequency and Fermi velocity", "method": {"name": "r²SCAN", "program": "The DFT code and BoltzTraP2 26.3.1", "known_error": "In our tests on 28 metals, its plasma frequencies missed the measured ones by 13% in the median and were mostly too high, most of all in the magnets Fe and FeSn, at 1.7 and 2.6 times the measured."}, "notes": ["BoltzTraP2 interpolated the bands from 1403 irreducible k-points. The sums over the Fermi surface are at 300 K, without spin–orbit coupling. The plasma frequency is Drude's, unscreened. All electrons are taken to have one mean free path λ, which isn't calculated. Correlations that make electrons heavier are left out."], "structure": {"cell": {"a": 5.785, "b": 2.817, "c": 4.697, "beta": 99.72}, "sites": [["Ni", "2a", 0, 0, 0], ["B", "2a", 0.1933, 0, 0.3887], ["B", "2a", 0.3874, 0, 0.6838], ["B", "2a", 0.4915, 0, 0.3318], ["B", "2a", 0.6876, 0, 0.6556]], "relaxed_in": "r²SCAN", "starting_structure": "a calculated one from the Alexandria database"}, "values": {"plasma_frequency_eV": 2.36, "rms_fermi_velocity_1e5_m_per_s": 2.8, "resistivity_times_mean_free_path_1e-16_ohm_m2": 28.3, "lowest_plasma_frequency_eV": 2.09, "highest_plasma_frequency_eV": 2.54, "resistivity_times_mean_free_path_along_best_axis_1e-16_ohm_m2": 24.6, "resistivity_times_mean_free_path_along_worst_axis_1e-16_ohm_m2": 36.1}, "ground_state": {"method": "r²SCAN", "program": "dft", "energy_above_hull_meV_per_atom": 112, "magnetic_order": "none"}, "notes_on_the_results": {"notes": ["The plasma frequency is 2.54 eV along b, 2.44 at 3° from the normal to the ab plane and 2.09 at 3° from a, with a root mean square of 2.36. On their own k-mesh, these sums have 0.21 states per eV and atom at the Fermi level.", "The resistivity times λ is 24.6 × 10⁻¹⁶ Ω m² normal to the ab plane, 26.5 along b and 36.1 along a, with a harmonic mean of 28.3."]}, "run_times": {"this_property": ["r²SCAN single point with band energies, 2 runs (5 atoms, 1,176 k-points): 15 s (bands at 320 k-points) and 21 s (bands at 513 k-points) on 4 vCPUs (AMD EPYC).", "r²SCAN single point with band energies (5 atoms, 1,176 k-points, bands at 1,403 k-points): 9 s on 16 vCPUs (AMD EPYC).", "BoltzTraP2, band interpolation and Boltzmann transport, 2 runs (5 atoms, 2 bands): 5 s (513 irreducible k-points) and 9 s (1,403 irreducible k-points) on 4 vCPUs (AMD EPYC).", "Together these used 5.7 vCPU-minutes."]}}